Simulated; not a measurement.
{"material": "amorphous SiO₂/largely crystalline HfO₂ with an oxide layer of 75% Sm and 25% Rb", "family": "dipole layers between amorphous silica and largely crystalline hafnia", "design": {"dopant": "Rb", "codopant": "Sm", "share": 75}, "added_cations_1e14_per_cm2": {"Rb": 1.81, "Sm": 5.44}, "method": "Learned potentials made this structure. NEP89 quenched the two films, and PET-MAD relaxed them, and then, with every mass set to 25 u, melted the middle of the stack at 5000 K, held it at 3200 K for 4.5 ps, cooled it to 1400 K in 9 ps and then to 100 K, and relaxed it. r²SCAN in our DFT code at 500 eV (PAW, Γ point, dipole correction) then relaxed it for up to 12 steps, towards 0.12 eV/Å. Atoms tagged 0 stayed where the potentials put them, and those tagged 2 moved as one body. The undoped stacks' and crystalline oxides' values were calculated beforehand in our DFT code, with the same PAW files. A threshold shift is the vacuum step of a blank, which is the same stack with a layer of HfO₂, less this stack's. The learned potential is poor for open 4f shells, so it melted Y in place of Sm, and only the DFT relaxation tells the two apart. There Sm is trivalent, with its 4f electrons held in the core, so their levels are left out of the gap.", "check_against_measurements": "This method missed its check: for six elements, differences between mean shifts were 0.32 V off, where 0.25 was allowed and predicting no change gives 0.44. That supports a large change's direction, and not its size. The other quantities are unchecked. No measured shift was compared for Rb. No measured shift was compared for Sm.", "limits": "There is no silicon channel, gate metal or fixed charge, and the layer was put at the interface by hand. The potentials have no explicit long-range electrostatics. PET-MAD's energies favour large dipoles more than r²SCAN's do, so it probably exaggerates differences between layers. The slab's free faces can set its gap. The melt's height is fixed by an assumed volume for each oxide, which the added thickness mostly repeats.", "note": "This is one small glass. Its step scatters from glass to glass by 0.6 to 1.2 V, depending on the layer, so only the mean of many is a prediction. A state's shares are as our DFT code divides it among the atoms, and another division would give other shares.", "caution": "Some of these results are doubtful; see the notes after them.", "zero_of_the_shifts": "The blank only adds HfO₂ to HfO₂, which should shift nothing, yet its vacuum step lies 0.26 ± 0.05 V from that of the stack with no layer, for an unknown cause. So the zero of these shifts is unsure by about that much, and those from the blank were mostly more negative than the measured ones.", "threshold_shift_of_all_cells_V": {"mean": -0.799, "standard_error": 0.088, "cells": 126, "mean_from_the_stack_with_no_layer": -0.53}, "r2SCAN": {"vacuum_step_hafnia_less_silica_eV": -0.834, "slab_gap_eV": 4.196, "highest_filled_state_shares": {"O": 0.96, "Si": 0.03, "Hf": 0.0, "Sm": 0.01, "Rb": 0.0}, "lowest_empty_state_shares": {"O": 0.39, "Si": 0.0, "Hf": 0.61, "Sm": 0.0, "Rb": 0.0}, "threshold_shift_V": -0.666, "largest_force_left_eV_per_angstrom": 0.103, "dopants": {"Rb": {"effective_coordination_number": 6.52, "oxygen_bond_angstrom": 2.955, "share_of_its_oxygens_on_Si": 0.93, "share_of_its_oxygens_on_Hf": 0.14}, "Sm": {"effective_coordination_number": 5.65, "oxygen_bond_angstrom": 2.33, "share_of_its_oxygens_on_Si": 0.54, "share_of_its_oxygens_on_Hf": 0.57}}, "Si_O_Si_bridges": 39, "oxygens_on_one_Si": 18, "O_O_bonds": 0}, "structure_from_the_learned_potentials": {"cell_angstrom": [10.5, 10.5, 29.0], "elements": "O Si O O O O Si O O O Si O O O Si O O Si O Si O Si O O O Si O Si Si O Si Si O O O O Si O O O O O Si O O O O O Si Si Si Si O O O O O O O O Si O O Si Si Si O O Si O Si O O Hf O Hf Hf Hf Hf O Hf O Hf Hf O O Hf O Hf O Hf O Hf O O Hf O O O Hf O Hf O O O O O O O O O O Hf O O O O O O O O O O O Hf Hf Hf O Hf O O Hf O O O O Hf O Hf O Hf O O O O Sm Sm O O Sm Sm Rb O O O Rb Sm Sm O O O O", "tags": "010100001001101001000101011101000010001111011110110101011011111010010011112211221221121212112222111112212221122121222111122212211112121112222121111111111111111111", "positions_angstrom": [[2.121, 7.28, 5.01], [7.048, 8.309, 9.546], [10.264, 1.556, 7.746], [6.996, 9.054, 15.118], [2.691, 8.242, 7.5], [8.355, 8.876, 6.565], [4.831, 10.38, 5.894], [0.05, 10.174, 5.785], [9.171, 5.723, 10.859], [6.27, 8.581, 8.133], [0.687, 0.964, 6.522], [2.241, 9.293, 11.219], [1.407, 2.46, 9.698], [10.127, 7.461, 5.382], [2.27, 7.678, 10.949], [0.096, 8.623, 7.797], [5.405, 4.219, 6.16], [6.43, 5.504, 9.552], [1.073, 3.748, 7.35], [0.381, 2.865, 8.505], [3.674, 9.359, 5.316], [1.089, 1.996, 11.274], [3.021, 3.514, 5.487], [8.223, 9.232, 10.069], [0.8, 4.905, 5.027], [9.827, 3.648, 12.883], [9.614, 2.683, 14.127], [8.238, 10.117, 14.85], [0.868, 6.426, 5.594], [1.873, 8.794, 14.828], [1.425, 3.586, 5.775], [3.498, 0.993, 8.117], [4.831, 1.484, 5.42], [4.603, 10.494, 7.487], [7.959, 10.41, 13.26], [6.742, 6.724, 6.403], [9.913, 8.779, 6.335], [4.023, 2.496, 7.719], [3.487, 0.616, 9.674], [4.787, 7.336, 12.888], [4.34, 2.113, 20.015], [7.43, 6.735, 9.322], [6.857, 8.356, 6.647], [5.596, 5.606, 10.944], [2.065, 6.669, 12.167], [10.401, 0.96, 11.299], [3.718, 7.25, 10.345], [1.055, 6.288, 7.213], [2.668, 4.212, 16.233], [9.05, 6.519, 12.29], [1.317, 7.613, 8.103], [0.537, 9.317, 15.717], [0.813, 2.128, 5.372], [10.166, 7.695, 12.433], [2.126, 0.716, 7.264], [4.593, 10.328, 12.075], [8.669, 3.388, 11.751], [6.137, 9.443, 5.651], [9.755, 3.735, 9.235], [1.295, 7.324, 9.681], [3.283, 0.107, 11.237], [7.292, 4.158, 9.64], [9.737, 5.285, 13.302], [5.452, 5.758, 6.774], [8.744, 4.238, 10.366], [3.242, 7.932, 5.982], [4.287, 6.706, 6.167], [5.964, 8.273, 10.784], [4.372, 2.923, 6.176], [5.309, 5.519, 8.38], [4.974, 7.062, 11.348], [2.133, 5.687, 15.659], [0.558, 7.941, 16.616], [4.359, 5.474, 18.08], [2.579, 3.407, 21.968], [4.329, 4.821, 22.454], [2.998, 8.17, 16.564], [9.673, 3.345, 19.837], [4.329, 10.068, 22.468], [6.083, 5.933, 22.174], [6.267, 8.645, 19.925], [9.578, 3.403, 21.972], [0.829, 4.818, 22.454], [7.634, 5.805, 18.712], [2.359, 9.529, 18.098], [2.579, 0.681, 22.172], [9.561, 8.659, 19.911], [4.328, 8.694, 23.94], [0.861, 0.547, 18.518], [7.825, 3.446, 23.927], [7.981, 0.794, 18.111], [4.644, 6.908, 16.325], [9.58, 2.152, 23.556], [2.578, 8.655, 21.984], [4.325, 3.449, 23.925], [0.83, 10.067, 22.468], [0.815, 9.831, 20.312], [7.961, 7.368, 19.928], [4.126, 4.711, 20.02], [10.493, 2.6, 15.937], [6.147, 1.682, 18.127], [7.831, 4.819, 22.458], [0.828, 6.253, 23.985], [7.804, 9.915, 20.392], [4.33, 1.01, 23.984], [6.076, 3.409, 21.97], [6.076, 8.656, 21.984], [9.817, 2.062, 17.873], [7.715, 4.513, 20.402], [0.83, 1.009, 23.986], [0.832, 3.447, 23.925], [9.535, 9.929, 18.361], [2.579, 7.4, 23.564], [6.179, 4.452, 18.28], [7.834, 6.253, 23.988], [9.579, 0.676, 22.177], [6.081, 0.681, 22.174], [9.374, 4.884, 18.547], [0.903, 4.51, 20.322], [2.832, 6.9, 18.183], [0.384, 7.299, 19.461], [9.58, 5.931, 22.17], [9.577, 8.652, 21.983], [4.329, 6.254, 23.984], [6.14, 3.024, 19.763], [7.828, 10.066, 22.47], [6.079, 2.157, 23.555], [0.705, 0.302, 16.342], [2.524, 3.162, 19.775], [0.749, 2.006, 20.005], [8.233, 0.746, 16.006], [2.58, 2.157, 23.554], [4.436, 9.565, 20.147], [2.578, 5.933, 22.169], [5.63, 7.081, 18.761], [6.676, 9.555, 18.12], [6.184, 8.129, 16.73], [7.829, 1.008, 23.99], [9.581, 7.399, 23.564], [0.829, 8.694, 23.94], [6.081, 7.402, 23.565], [8.01, 2.069, 19.752], [7.824, 8.693, 23.941], [4.268, 4.237, 16.386], [7.62, 6.743, 16.93], [6.089, 9.064, 12.975], [0.623, 5.921, 17.703], [1.943, 2.939, 15.584], [2.498, 1.712, 18.247], [4.291, 0.494, 18.315], [1.098, 6.744, 13.996], [3.112, 4.521, 9.953], [10.276, 4.442, 16.22], [2.459, 1.378, 11.86], [7.656, 7.145, 12.701], [6.698, 4.81, 14.939], [2.365, 8.22, 19.854], [9.431, 9.684, 11.767], [9.704, 9.35, 14.767], [4.487, 9.464, 16.581], [2.344, 4.354, 17.916], [0.752, 3.381, 12.108]]}, "structure_after_r2SCAN": {"cell_angstrom": [10.5, 10.5, 29.0], "elements": "O Si O O O O Si O O O Si O O O Si O O Si O Si O Si O O O Si O Si Si O Si Si O O O O Si O O O O O Si O O O O O Si Si Si Si O O O O O O O O Si O O Si Si Si O O Si O Si O O Hf O Hf Hf Hf Hf O Hf O Hf Hf O O Hf O Hf O Hf O Hf O O Hf O O O Hf O Hf O O O O O O O O O O Hf O O O O O O O O O O O Hf Hf Hf O Hf O O Hf O O O O Hf O Hf O Hf O O O O Sm Sm O O Sm Sm Rb O O O Rb Sm Sm O O O O", "tags": "010100001001101001000101011101000010001111011110110101011011111010010011112211221221121212112222111112212221122121222111122212211112121112222121111111111111111111", "positions_angstrom": [[2.121, 7.28, 5.01], [7.11, 8.374, 9.524], [10.264, 1.556, 7.746], [7.719, 9.113, 14.942], [2.691, 8.242, 7.5], [8.355, 8.876, 6.565], [4.831, 10.38, 5.894], [0.05, 10.174, 5.785], [9.244, 5.71, 10.753], [6.27, 8.581, 8.133], [0.687, 0.964, 6.522], [2.059, 9.399, 11.275], [1.522, 2.597, 9.62], [10.127, 7.461, 5.382], [2.251, 7.764, 11.021], [0.096, 8.623, 7.797], [5.405, 4.219, 6.16], [6.399, 5.582, 9.583], [1.073, 3.748, 7.35], [0.381, 2.865, 8.505], [3.674, 9.359, 5.316], [1.142, 2.165, 11.178], [3.021, 3.514, 5.487], [8.348, 9.275, 9.892], [0.8, 4.905, 5.027], [9.888, 3.718, 12.779], [9.933, 2.719, 14.013], [8.776, 10.318, 14.582], [0.868, 6.426, 5.594], [2.467, 9.022, 14.594], [1.425, 3.586, 5.775], [3.498, 0.993, 8.117], [4.831, 1.484, 5.42], [4.603, 10.494, 7.487], [8.244, 10.628, 13.068], [6.742, 6.724, 6.403], [9.913, 8.779, 6.335], [4.023, 2.496, 7.719], [3.422, 0.593, 9.664], [4.939, 7.522, 12.928], [4.961, 2.34, 19.705], [7.43, 6.778, 9.345], [6.857, 8.356, 6.647], [5.535, 5.798, 10.945], [2.192, 6.683, 12.185], [10.402, 1.214, 11.086], [3.753, 7.595, 10.411], [1.055, 6.288, 7.213], [3.254, 4.36, 15.977], [9.132, 6.561, 12.156], [1.317, 7.613, 8.103], [1.088, 9.527, 15.347], [0.813, 2.128, 5.372], [10.312, 7.648, 12.296], [2.126, 0.716, 7.264], [4.518, 10.389, 12.058], [8.671, 3.409, 11.736], [6.137, 9.443, 5.651], [9.684, 3.668, 9.191], [1.352, 7.354, 9.69], [3.199, 0.162, 11.243], [7.226, 4.215, 9.71], [9.679, 5.313, 13.215], [5.452, 5.758, 6.774], [8.724, 4.237, 10.334], [3.242, 7.932, 5.982], [4.287, 6.706, 6.167], [6.07, 8.452, 10.79], [4.372, 2.923, 6.176], [5.309, 5.519, 8.38], [5.022, 7.305, 11.367], [2.805, 5.87, 15.433], [0.862, 8.066, 16.115], [4.965, 5.631, 17.789], [3.185, 3.63, 21.695], [4.935, 5.044, 22.181], [3.657, 8.289, 16.123], [10.285, 3.517, 19.573], [4.935, 10.292, 22.195], [6.689, 6.156, 21.901], [6.876, 8.836, 19.656], [10.184, 3.627, 21.699], [1.435, 5.042, 22.181], [8.25, 5.97, 18.449], [2.966, 9.67, 17.647], [3.185, 0.904, 21.899], [10.164, 8.89, 19.65], [4.934, 8.918, 23.666], [1.481, 0.723, 18.186], [8.431, 3.669, 23.654], [8.584, 0.968, 17.86], [5.342, 6.998, 16.047], [10.186, 2.376, 23.283], [3.184, 8.878, 21.711], [4.932, 3.672, 23.652], [1.436, 10.29, 22.195], [1.441, 10.048, 20.004], [8.58, 7.577, 19.63], [4.669, 4.96, 19.754], [11.033, 2.827, 15.664], [6.81, 1.929, 17.846], [8.437, 5.042, 22.184], [1.435, 6.476, 23.712], [8.401, 10.126, 20.1], [4.936, 1.233, 23.711], [6.682, 3.632, 21.697], [6.683, 8.88, 21.711], [10.426, 2.277, 17.569], [8.347, 4.711, 20.139], [1.436, 1.232, 23.713], [1.438, 3.671, 23.652], [10.14, 10.12, 18.081], [3.185, 7.623, 23.29], [6.771, 4.649, 18.056], [8.441, 6.476, 23.715], [10.185, 0.899, 21.904], [6.687, 0.905, 21.901], [9.931, 4.95, 18.183], [1.491, 4.729, 20.019], [3.454, 7.068, 17.802], [0.967, 7.526, 19.189], [10.186, 6.154, 21.897], [10.183, 8.876, 21.71], [4.935, 6.477, 23.71], [6.781, 3.209, 19.503], [8.434, 10.29, 22.197], [6.686, 2.38, 23.282], [1.223, 0.492, 16.048], [3.132, 3.346, 19.506], [1.354, 2.195, 19.706], [8.759, 0.88, 15.792], [3.186, 2.381, 23.28], [5.056, 9.788, 19.853], [3.184, 6.156, 21.896], [6.229, 7.266, 18.504], [7.212, 9.756, 17.843], [6.858, 8.225, 16.501], [8.436, 1.231, 23.716], [10.187, 7.622, 23.29], [1.435, 8.918, 23.666], [6.687, 7.625, 23.292], [8.64, 2.246, 19.512], [8.43, 8.916, 23.668], [4.85, 4.324, 16.144], [8.321, 6.92, 16.708], [6.213, 9.35, 13.051], [1.215, 6.112, 17.491], [2.494, 3.118, 15.301], [3.095, 1.895, 17.958], [4.947, 0.669, 17.906], [1.072, 6.582, 14.111], [3.007, 4.791, 9.966], [10.921, 4.753, 15.671], [2.436, 1.483, 11.848], [7.754, 7.224, 12.538], [6.418, 5.155, 14.043], [3.044, 8.401, 19.541], [9.719, 9.732, 11.555], [10.305, 9.722, 14.305], [5.151, 9.569, 16.02], [2.921, 4.493, 17.647], [0.807, 3.58, 11.954]]}, "notes_on_the_results": {"known_limit": "Where our DFT code holds a lanthanide's 4f shell in the core, it uses pslibrary's PAW files with an added f projector. That projector was set by agreement with VASP, so a repeat in VASP isn't wholly independent. "}, "run_times": ["melt and quench of 2 cells with the learned potential PET-MAD, 64 runs (162 atoms): 2,104 to 6,999 s each on 4 vCPUs (AMD EPYC, Intel Xeon).", "r²SCAN relaxation in our DFT code, 127 runs (162 atoms): 196 to 1,359 s each on 16 vCPUs (AMD EPYC, Intel Xeon).", "HSE06 single point in our DFT code, 4 runs (162 atoms): 490 to 1,117 s each on 16 vCPUs (AMD EPYC, Intel Xeon)."]}